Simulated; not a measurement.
{"formula": "SrCrNiAs2", "space_group": "I-4m2", "property": "Bader charges", "method": {"name": "r²SCAN, with Bader's analysis of the density", "program": "our DFT code", "known_error": "In our tests on over 100 crystals, our DFT code's and VASP's mean charges of an element differed by 0.01 e in the median, and by about 0.3 e at most, in perchlorates, where our DFT code's match a calculation with all the electrons."}, "notes": ["A Bader charge is not an oxidation state: in a salt it's usually smaller, and in an alloy it also counts how the atoms share the space.", "Our own script averages the atoms' charges, and gives any maximum of the density on a bond between two like atoms of a non-metal or metalloid to those atoms.", "Electrons between the atoms, as in an electride, count as an atom's unless the density has a maximum there.", "The remaining notes are on the crystal's structure and ground state.", "r²SCAN can give a metal moments that are too large, or that the real one lacks, and can choose the wrong order."], "values": {"mean_charges_e": {"Sr": 1.44, "Cr": 0.87, "Ni": -0.02, "As": -1.14}, "mean_basin_volumes_Å3": {"Sr": 19.2, "Cr": 12.1, "Ni": 14.2, "As": 26.3}}, "structure": {"cell": {"a": 3.943, "c": 12.622}, "sites": [["Sr", "2a", 0, 0, 0], ["Cr", "2c", 0, 0.5, 0.25], ["Ni", "2d", 0, 0.5, 0.75], ["As", "4e", 0, 0, 0.3609]], "relaxed_in": "r²SCAN", "starting_structure": "a calculated one from the Alexandria database"}, "ground_state": {"method": "r²SCAN", "program": "our DFT code", "energy_above_hull_meV_per_atom": 0, "magnetic_order": "ferrimagnetic"}, "run_times": {"this_property": ["Our DFT code, r²SCAN single point with Bader charges (5 atoms, 1,024 k-points, spin-polarised): 94 s on 4 vCPUs (AMD EPYC)."]}}